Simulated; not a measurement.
{"series": "Core levels after a step on hydroxylated hexagonal La₂O₃(0001), with 10.0 OH per nm²: first AlL₃ binds at O–H and loses L as HL; and in this step the grafted group loses L as HL to another O–H", "what_changes": "the ligand L", "about": "These values are gathered from the members' own records, and the series may have further members that aren't given here. A pair of members is compared in the methods that have both. The methods disagree on it if two put it in opposite orders, each by more than any stated margin, and it's otherwise too close to tell if one is within that margin. Signs are counted likewise. A percentage is null where the mean size is within the margin. Agreement between methods doesn't show that they're right.", "quantities": [{"quantity": "Al 2p3/2 binding energy from the clean face's vacuum level, in eV", "methods_and_checks": ["Plane-wave PAW DFT in VASP 6.6.1, as the difference of total energies with and without a core hole, corrected on a surface for the hole's periodic images. Each functional takes the same structure, which r²SCAN+rVV10 in our DFT code relaxed, mostly from a learned potential's proposal. Each element's binding energies are tied to one measured line, so the functionals' agreement on their size shows little, and it's their changes between members that test them. The runs have a frozen core, and on our test molecules r²SCAN's 2p shifts of Al, Si, P and S were on average 6 to 7% larger than all-electron PySCF's, by up to 0.6 eV, and some metals' were off by as large a share or more. A small shift whose initial- and final-state parts nearly cancel can be off by a larger one. A member with unlike atoms of an element gives the sort that its note names. Unless the quantity names an element, that atom can be of another element from one member to the next, as the one that binds comes first. Outside metals each face has its own zero, its vacuum level, so a change of binding energy between faces includes that of their potentials, and spectra wouldn't show it as it stands. Members can differ in their site and coverage, and their own records have the known errors."], "members": [{"member": "Et", "note": "2p3/2 of Al in C2H5Al, bonded to C, and to 3 O of the surface; its own record has a doubt; its sort is unchecked against measurements. Its energy was slow to settle, as La₂O₃'s is without a hole too.", "r²SCAN": 76.12, "HSE06": 76.05, "PBEsol": 76.02}, {"member": "Me", "note": "2p3/2 of Al in CH3Al, bonded to C, and to 3 O of the surface; its own record has a doubt; its sort is unchecked against measurements. Its energy was slow to settle, as La₂O₃'s is without a hole too.", "r²SCAN": 76.25, "HSE06": 76.18, "PBEsol": 76.15}], "agreement": {"margin": 0.1, "all methods": {"on_each_member's_sign": {"agree": 2, "disagree": 0}, "on_each_pair's_order": {"agree": 1, "disagree": 0}}, "HSE06 against r²SCAN": {"on_each_member's_sign": {"agree": 2, "disagree": 0}, "on_each_pair's_order": {"agree": 1, "disagree": 0}, "mean_difference": -0.07, "mean_absolute_difference_as_percent_of_the_mean_size": 0.1, "mean_absolute_difference_in_changes_between_members_as_percent_of_their_mean_size": 0.0}, "PBEsol against r²SCAN": {"on_each_member's_sign": {"agree": 2, "disagree": 0}, "on_each_pair's_order": {"agree": 1, "disagree": 0}, "mean_difference": -0.1, "mean_absolute_difference_as_percent_of_the_mean_size": 0.1, "mean_absolute_difference_in_changes_between_members_as_percent_of_their_mean_size": 0.0}}}, {"quantity": "C 1s binding energy from the clean face's vacuum level, in eV", "methods_and_checks": ["Plane-wave PAW DFT in VASP 6.6.1, as the difference of total energies with and without a core hole, corrected on a surface for the hole's periodic images. Each functional takes the same structure, which r²SCAN+rVV10 in our DFT code relaxed, mostly from a learned potential's proposal. Each element's binding energies are tied to one measured line, so the functionals' agreement on their size shows little, and it's their changes between members that test them. The runs have a frozen core, and on our test molecules r²SCAN's 2p shifts of Al, Si, P and S were on average 6 to 7% larger than all-electron PySCF's, by up to 0.6 eV, and some metals' were off by as large a share or more. A small shift whose initial- and final-state parts nearly cancel can be off by a larger one. A member with unlike atoms of an element gives the sort that its note names. Unless the quantity names an element, that atom can be of another element from one member to the next, as the one that binds comes first. Outside metals each face has its own zero, its vacuum level, so a change of binding energy between faces includes that of their potentials, and spectra wouldn't show it as it stands. Members can differ in their site and coverage, and their own records have the known errors."], "members": [{"member": "Et", "note": "1s of C in C2H5Al, bonded to 2 H, C and Al; its own record has a doubt; its sort is unchecked against measurements. Its energy was slow to settle, as La₂O₃'s is without a hole too.", "r²SCAN": 287.27, "HSE06": 287.33, "PBEsol": 287.38}, {"member": "Me", "note": "1s of C in CH3Al, bonded to 3 H and Al; its own record has a doubt; its sort is unchecked against measurements. Its energy was slow to settle, as La₂O₃'s is without a hole too.", "r²SCAN": 287.27, "HSE06": 287.32, "PBEsol": 287.35}], "agreement": {"margin": 0.1, "all methods": {"on_each_member's_sign": {"agree": 2, "disagree": 0}, "on_each_pair's_order": {"agree": 0, "disagree": 0, "too_close_to_tell": 1}}, "HSE06 against r²SCAN": {"on_each_member's_sign": {"agree": 2, "disagree": 0}, "on_each_pair's_order": {"agree": 0, "disagree": 0, "too_close_to_tell": 1}, "mean_difference": 0.055, "mean_absolute_difference_as_percent_of_the_mean_size": 0.0, "mean_absolute_difference_in_changes_between_members_as_percent_of_their_mean_size": null}, "PBEsol against r²SCAN": {"on_each_member's_sign": {"agree": 2, "disagree": 0}, "on_each_pair's_order": {"agree": 0, "disagree": 0, "too_close_to_tell": 1}, "mean_difference": 0.095, "mean_absolute_difference_as_percent_of_the_mean_size": 0.0, "mean_absolute_difference_in_changes_between_members_as_percent_of_their_mean_size": null}}}, {"quantity": "shift from the substrate's own line, of a surface atom that the species has changed, in eV", "methods_and_checks": ["Plane-wave PAW DFT in VASP 6.6.1, as the difference of total energies with and without a core hole, corrected on a surface for the hole's periodic images. Each functional takes the same structure, which r²SCAN+rVV10 in our DFT code relaxed, mostly from a learned potential's proposal. Each element's binding energies are tied to one measured line, so the functionals' agreement on their size shows little, and it's their changes between members that test them. The runs have a frozen core, and on our test molecules r²SCAN's 2p shifts of Al, Si, P and S were on average 6 to 7% larger than all-electron PySCF's, by up to 0.6 eV, and some metals' were off by as large a share or more. A small shift whose initial- and final-state parts nearly cancel can be off by a larger one. A member with unlike atoms of an element gives the sort that its note names. Unless the quantity names an element, that atom can be of another element from one member to the next, as the one that binds comes first. Outside metals each face has its own zero, its vacuum level, so a change of binding energy between faces includes that of their potentials, and spectra wouldn't show it as it stands. Members can differ in their site and coverage, and their own records have the known errors."], "members": [{"member": "Et", "note": "1s of surface O bonded to 3 La, and to Al of the species; its own record has a doubt; its sort is unchecked against measurements. Its energy was slow to settle, as La₂O₃'s is without a hole too.", "r²SCAN": 0.46, "HSE06": 0.47, "PBEsol": 0.37}, {"member": "Me", "note": "1s of surface O bonded to 2 La, and to Al of the species; its own record has a doubt; its sort is unchecked against measurements. Its energy was slow to settle, as La₂O₃'s is without a hole too.", "r²SCAN": 0.51, "HSE06": 0.51, "PBEsol": 0.43}], "agreement": {"margin": 0.1, "all methods": {"on_each_member's_sign": {"agree": 2, "disagree": 0}, "on_each_pair's_order": {"agree": 0, "disagree": 0, "too_close_to_tell": 1}}, "HSE06 against r²SCAN": {"on_each_member's_sign": {"agree": 2, "disagree": 0}, "on_each_pair's_order": {"agree": 0, "disagree": 0, "too_close_to_tell": 1}, "mean_difference": 0.005, "mean_absolute_difference_as_percent_of_the_mean_size": 1.0, "mean_absolute_difference_in_changes_between_members_as_percent_of_their_mean_size": null}, "PBEsol against r²SCAN": {"on_each_member's_sign": {"agree": 2, "disagree": 0}, "on_each_pair's_order": {"agree": 0, "disagree": 0, "too_close_to_tell": 1}, "mean_difference": -0.085, "mean_absolute_difference_as_percent_of_the_mean_size": 17.5, "mean_absolute_difference_in_changes_between_members_as_percent_of_their_mean_size": null}}}]}